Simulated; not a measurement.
{"formula": "C6H11NO3", "space_group": "P2_1", "property": "electric field gradients and quadrupole couplings", "method": {"name": "r²SCAN+rVV10", "program": "dft", "known_error": "In our tests on 74 crystals, 83 quadrupole couplings of various elements lay typically 10% from the measured ones, and within 25% four times in five, though small ones can be far off."}, "notes": ["The gradients are for atoms at rest. Vzz is the tensor's principal value of largest size. A coupling is the size of eQVzz/h, for the isotope's tabulated quadrupole moment Q (Stone, IAEA, INDC(NDS)-0833, 2021). A site's number counts its element's sites in the structure's order.", "Our tests had no ²H, and no ¹⁴N in a molecule. Where water or a CH₃, NH₃ or NH₄ group turns, a measured coupling is an average, and can be far smaller.", "The remaining notes are on the crystal's structure and ground state.", "In a crystal of molecules, the gap in r²SCAN+rVV10 was typically 35 to 45% narrower than by G₀W₀ in our tests."], "caution": "Some of these results are doubtful; see the notes after them.", "structure": {"cell": {"a": 6.528, "b": 5.703, "c": 8.787, "beta": 100.2}, "sites": [["C", "2a", 0.0588, 0, 0.3383], ["C", "2a", 0.0632, 0.8279, 0.8565], ["C", "2a", 0.1234, 0.6209, 0.7641], ["C", "2a", 0.2738, 0.9463, 0.9138], ["C", "2a", 0.3878, 0.5712, 0.5937], ["C", "2a", 0.4005, 0.8982, 0.7859], ["H", "2a", -0.0107, 0.7746, 0.953], ["H", "2a", 0.0403, 0.447, 0.2191], ["H", "2a", 0.1829, 0.8472, 0.5883], ["H", "2a", 0.2152, 0.4938, 0.8409], ["H", "2a", 0.2571, 0.1352, 0.9296], ["H", "2a", 0.2771, 0.4674, 0.514], ["H", "2a", 0.2854, 0.8464, 0.1277], ["H", "2a", 0.4336, 0.054, 0.723], ["H", "2a", 0.4873, 0.6708, 0.5303], ["H", "2a", 0.4836, 0.4616, 0.6793], ["H", "2a", 0.455, 0.3089, 0.1658], ["O", "2a", 0.1027, 0.0679, 0.4765], ["O", "2a", 0.1515, 0.8461, 0.2748], ["O", "2a", 0.3792, 0.841, 0.0514], ["N", "2a", 0.2689, 0.7363, 0.6738]], "relaxed_in": "r²SCAN+rVV10", "starting_structure": "a measured one from the Crystallography Open Database"}, "values": {"sites": {"C1": {"Vzz_1e21_V_per_m2": 3.62, "asymmetry": 0.11}, "C2": {"Vzz_1e21_V_per_m2": 1.03, "asymmetry": 0.92}, "C3": {"Vzz_1e21_V_per_m2": 3.54, "asymmetry": 0.08}, "C4": {"Vzz_1e21_V_per_m2": 2.89, "asymmetry": 0.48}, "C5": {"Vzz_1e21_V_per_m2": 3.84, "asymmetry": 0.11}, "C6": {"Vzz_1e21_V_per_m2": 3.62, "asymmetry": 0.24}, "H1": {"Vzz_1e21_V_per_m2": 2.79, "asymmetry": 0.01, "isotope": "2H", "quadrupole_coupling_size_MHz": 0.193, "highest_NQR_line_MHz": 0.145}, "H2": {"Vzz_1e21_V_per_m2": 2.6, "asymmetry": 0.01, "isotope": "2H", "quadrupole_coupling_size_MHz": 0.18, "highest_NQR_line_MHz": 0.135}, "H3": {"Vzz_1e21_V_per_m2": 1.83, "asymmetry": 0.09, "isotope": "2H", "quadrupole_coupling_size_MHz": 0.126, "highest_NQR_line_MHz": 0.097}, "H4": {"Vzz_1e21_V_per_m2": 2.62, "asymmetry": 0.06, "isotope": "2H", "quadrupole_coupling_size_MHz": 0.181, "highest_NQR_line_MHz": 0.139}, "H5": {"Vzz_1e21_V_per_m2": 2.69, "asymmetry": 0.07, "isotope": "2H", "quadrupole_coupling_size_MHz": 0.186, "highest_NQR_line_MHz": 0.142}, "H6": {"Vzz_1e21_V_per_m2": 2.69, "asymmetry": 0.09, "isotope": "2H", "quadrupole_coupling_size_MHz": 0.186, "highest_NQR_line_MHz": 0.144}, "H7": {"Vzz_1e21_V_per_m2": 3.16, "asymmetry": 0.17, "isotope": "2H", "quadrupole_coupling_size_MHz": 0.218, "highest_NQR_line_MHz": 0.173}, "H8": {"Vzz_1e21_V_per_m2": 2.77, "asymmetry": 0.05, "isotope": "2H", "quadrupole_coupling_size_MHz": 0.191, "highest_NQR_line_MHz": 0.146}, "H9": {"Vzz_1e21_V_per_m2": 2.8, "asymmetry": 0.09, "isotope": "2H", "quadrupole_coupling_size_MHz": 0.193, "highest_NQR_line_MHz": 0.15}, "H10": {"Vzz_1e21_V_per_m2": 2.74, "asymmetry": 0.07, "isotope": "2H", "quadrupole_coupling_size_MHz": 0.189, "highest_NQR_line_MHz": 0.145}, "H11": {"Vzz_1e21_V_per_m2": 2.74, "asymmetry": 0.07, "isotope": "2H", "quadrupole_coupling_size_MHz": 0.189, "highest_NQR_line_MHz": 0.145}, "O1": {"Vzz_1e21_V_per_m2": -12.5, "asymmetry": 0.51, "isotope": "17O", "quadrupole_coupling_size_MHz": 7.75, "highest_NQR_line_MHz": 2.22}, "O2": {"Vzz_1e21_V_per_m2": -13.5, "asymmetry": 0.46, "isotope": "17O", "quadrupole_coupling_size_MHz": 8.34, "highest_NQR_line_MHz": 2.41}, "O3": {"Vzz_1e21_V_per_m2": 15.9, "asymmetry": 0.99, "isotope": "17O", "quadrupole_coupling_size_MHz": 9.87, "highest_NQR_line_MHz": 2.62}, "N": {"Vzz_1e21_V_per_m2": -3.73, "asymmetry": 0.1, "Vzz_axis": "towards a neighbouring H", "isotope": "14N", "quadrupole_coupling_size_MHz": 1.85, "highest_NQR_line_MHz": 1.43}}}, "ground_state": {"method": "r²SCAN+rVV10", "program": "dft", "energy_above_hull_meV_per_atom": 147, "magnetic_order": "none"}, "notes_on_the_results": {"notes": ["Among the atoms of N, Vzz lies along 2 different directions.", "By Löwdin's projections, N's p orbital along the axis of Vzz holds 1.39 electrons, and the two across it 1.21 each on average. These counts move charge from anions to cations, so they compare only between sites with like neighbours, and to about 0.03 electron. In our tests an imbalance of under 0.2 electron followed the gradient poorly.", "Where the asymmetry is near 1, Vzz's sign and axis say little.", "The remaining notes are on the crystal's structure and ground state.", "Learned potentials relaxed some other structures of this formula and put them higher, and DFT didn't calculate them, so one may still be lower."]}, "run_times": {"this_property": ["r²SCAN+rVV10 single point with electric field gradients (42 atoms, 120 k-points): 17 s on 16 vCPUs (AMD EPYC).", "r²SCAN+rVV10 single point (42 atoms, 120 k-points): 18 s on 16 vCPUs (AMD EPYC).", "Together these used 9.3 vCPU-minutes."]}}